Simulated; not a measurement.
{"formula": "Sr2PtZn6", "space_group": "P-3m1", "property": "optical response and colour of a metal", "method": {"name": "r²SCAN", "program": "dft", "known_error": "In our tests on 21 metals, its reflectance near 633 nm missed the measured one by 4 percentage points in the median, but by 19 to 28 in copper, TiN and AuAl₂, and in an earlier test by 38 in VN."}, "notes": ["The spectrum is that of independent particles, without local fields or spin–orbit coupling. The free electrons' damping isn't calculated, but taken as 0.1 eV. The transitions between bands are smeared by 0.1 eV, and their lifetimes, which would smooth peaks and dips, are left out.", "A reflectance is a flat surface's at normal incidence, and the colour is that of its mirror reflection in daylight. They and ε are means over polarisations. The film is free-standing and has that mean ε, and the sunlight is AM1.5G. The sphere is far smaller than the wavelength, and a value for a range is a mean over photon energy.", "The lowest plasmon is taken as the first energy at which ε₁ rises through zero with an ε₂ under 2, or under 5 if that zero is sharp. The strongest peak of energy loss can lie far higher. Over 8 eV ε₁ often grazes zero, so the plasmon can be many eV wide, and another zero could have counted. Its energy hasn't been tested against measurement."], "structure": {"cell": {"a": 5.802, "c": 6.034}, "sites": [["Sr", "2d", "1/3", "2/3", 0.1443], ["Pt", "1a", 0, 0, 0], ["Zn", "6i", 0.171, 0.829, 0.6623]], "relaxed_in": "r²SCAN", "starting_structure": "a calculated one from the Alexandria database"}, "values": {"unscreened_plasma_energy_of_free_electrons_eV": 4.62, "least_unscreened_plasma_energy_over_polarisations_eV": 4.35, "polarisation_of_plasmon_and_onset": "none, as they are those of the mean ε", "lowest_plasmon_eV": 11.05, "interband_onset_eV": null, "reflectance_percent": {"450 nm": 66, "550 nm": 70, "633 nm": 70, "650 nm": 71}, "permittivity_at_633_nm": {"ε1": -14, "ε2": 16}, "interband_ε2": {"0.5 eV": 114, "0.75 eV": 61, "1 eV": 42, "1.25 eV": 29, "1.5 eV": 27, "2 eV": 16, "3 eV": 7.2, "5 eV": 3.9}, "plasmonic_quality_−ε1/ε2_at_633_nm": 0.84, "colour_CIELAB": {"L*": 87, "a*": -2, "b*": 4, "C*": 4}, "sunlight_absorbed_by_an_opaque_piece_percent": 28, "daylight_through_a_10_nm_film_percent": 27, "width_of_hyperbolic_range_eV": 0.0, "absorption_of_a_small_sphere_in_water_um2_per_um3": {"400 to 700 nm": 21, "700 to 1350 nm": 4.0}, "mean_interband_ε2_from_800_to_2500_nm": 48}, "ground_state": {"method": "r²SCAN", "program": "dft", "energy_above_hull_meV_per_atom": 80, "magnetic_order": "none"}, "notes_on_the_results": {"notes": ["The free electrons' plasma energy is 4.62 eV (4.7 across c and 4.4 along c). With the transitions between bands, the lowest plasmon lies at 11.05 eV, where the mean ε₁ rises through zero and ε₂, with the free electrons' part, is 1.0.", "The mean ε₂ of the transitions between bands is already over 1 at 0.3 eV, the lowest energy that is looked at, so no onset is given. A clear window, in which it stays under 1 just above the plasmon, is looked for only where the plasmon lies under 5 eV.", "At 633 nm, by axis, ε is −9.5 + 18i across c and −22 + 12i along c. Depending on the polarisation, it reflects 64% across c and 82% along c, a contrast of 18 points.", "The absorption of a small sphere of it in water has no strong, clear peak between 0.5 and 5 eV, but rises to 139 μm² per μm³ by 5 eV. The sphere's plasmon needs ε₁ near −3.5 and a small ε₂."]}, "run_times": {"this_property": ["r²SCAN single point with independent-particle optics (9 atoms, 448 k-points, 125 bands, k·p interpolation between the k-points): 70 s on 4 vCPUs (AMD EPYC)."]}}